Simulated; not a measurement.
{"step": "SiHBr3* → SiHBr2* + Br*", "face": "TiSi(210)", "about": "Part of a network of reactions for the thermal atomic layer deposition of TiSi on itself. The slab was cut from the crystal at rev-vdW-DF2's lattice (a = 6.520, b = 3.632, c = 4.994 Å), and is 8.2 Å thick, with its lowest 56% of atoms held and Si outermost. In rev-vdW-DF2 it had the lowest surface energy of 38 endings of 9 low-index faces that aren't polar, each in its smallest cell, at chemical potentials midway between those of the film's equilibria with its two neighbouring solids. In rev-vdW-DF2's tests of this slab with Cl, CO and an adatom, a finer k-mesh than the energies' moved an energy of adsorption by up to 0.005 eV (0.3%), a wider cell (where the site was the same) by 0.006 eV (0.4%), and more held layers by 0.03 eV (1.6%), where the percentages are of those energies' mean size.", "method": "Plane-wave PAW DFT in our DFT code. rev-vdW-DF2 made the structures and vibrations, from starts that learned potentials proposed, and r²SCAN+rVV10, optB88-vdW and RPBE are single points on those structures. optB88-vdW is close kin to rev-vdW-DF2, so their agreement shows little, and RPBE has no dispersion, so it binds large fragments too weakly. A star marks what is adsorbed. Each fragment is alone in its cell on a clean face, where a film that grows is crowded and rough. Energies are electronic, with no zero-point energy unless they say so. The slab is Ti32Si32, with its lowest 36 atoms held, in a cell of 0.97 nm² by 25 Å, with a dipole correction. Its k-mesh is 2×2 shifted for structures and 3×3 shifted for energies, which are extrapolated from a Gaussian smearing of 0.2 eV. Each energy had a search for lower electronic states. rev-vdW-DF2's also tested for a magnet, and the other methods have spin only where it found one. Wavenumbers are with the slab held still, so by the reduced mass the stretch of a bond to one of its atoms is too low, by up to about half where that atom is much the lighter. Reactants and products are each at their lowest found, and apart, from runs that aren't among those timed here. For a metal complex that any cycle doses, a whole silane, H2, O2, O3 and N2O, that is only among the forms in which it lands from the gas. Free molecules and solids were relaxed in rev-vdW-DF2 too, in cells and meshes of their own, and each method has one cutoff for them and the slab. Atoms count as bonded within 1.22 times the sum of their covalent radii plus 0.1 Å, and hollows of different stacking aren't told apart.", "search": "The learned potential PET-MAD began 18 scans and 40 guesses with the bonds half made, and refined the lowest, which it also tried at 24 other places. Another learned potential climbed from 32 copies of the lowest tops. DFT tried 4 of the lowest paths, and a lower one may exist. Moves between sites and conformers are taken to be faster than the step. One calculator jumped between all these structures, which is the likely cause of any warning on its trajectory's energy.", "known_errors": ["Against 15 barriers of small molecules on Ru, Rh, Ir and NiAl, derived from measurements (three are those of functionals that match molecular beams, one of them RPBE), the mean absolute error was 0.41 eV (46% of the mean size) in rev-vdW-DF2, 0.50 (55%) in r²SCAN+rVV10, 0.35 (39%) in optB88-vdW and 0.16 (18%) in RPBE. On average rev-vdW-DF2 put the 7 from the gas 0.56 eV (77%) too low, the 5 splittings on the surface 0.29 eV (31%) too low and the 3 recombinations 0.28 eV (22%) too high. In rev-vdW-DF2, 29 differences between them of over 0.2 eV (0.87 on average) were 58% off, and 86% had the right sign. So rev-vdW-DF2 missed our pass mark (0.2 eV and 25%, with differences under 50% off and 85% right in sign). RPBE met it. Trends between faces are barely tested. No measured case had a halogen, a precursor or a large ligand, or was on Mo or a silicide.", "A random 162 steps were searched again on PET-MAD alone, about three times as hard and from another seed. In rev-vdW-DF2 its top was over 0.1 eV lower (about 14% of a typical barrier) in 24, and that much higher in 11. Only 10 of the lower ones were converged saddles that lead to the products, and those were at most 0.5 eV lower.", "As a test of the program alone, VASP made r²SCAN+rVV10 single points on the same structures for 1099 steps of smaller fragments without spin. Its barriers differed from our DFT code's by a mean 0.004 eV (0.6% of their mean size), and by at most 0.03."], "outcome": "The top is a saddle that was converged on DFT's forces, with a negative curvature along its mode. DFT relaxations from its two sides gave the structures before and after it. Those could stop at 0.05 eV/Å, so either may be a shelf and no true minimum.", "top_above_the_reactants_eV": {"rev-vdW-DF2": 0.13, "r²SCAN+rVV10": 0.19, "optB88-vdW": 0.09, "RPBE": 0.13, "range": "0.10 eV, 74% of their mean size (0.10 eV without RPBE)"}, "top_above_the_free_molecule_eV": {"rev-vdW-DF2": -1.67, "r²SCAN+rVV10": -1.54, "optB88-vdW": -1.66, "RPBE": -0.33, "range": "1.34 eV, 103% of their mean size (0.13 eV without RPBE)", "signs": "agree"}, "reaction_energy_eV": {"rev-vdW-DF2": -0.68, "r²SCAN+rVV10": -0.65, "optB88-vdW": -0.78, "RPBE": -0.68, "range": "0.13 eV, 19% of their mean size (0.13 eV without RPBE)", "signs": "agree"}, "rates": {"about": "By transition-state theory, at kT/h over the highest in free energy of the top and the two sides, with no tunnelling, diffusion or count of equivalent paths. Where two fragments meet, a constant is per site, and is to be multiplied by both coverages. The adsorbate's atoms vibrate harmonically on a rigid slab, with imaginary modes and those under 50 cm⁻¹ raised to that, which understates the entropy of what is loosely bound.", "°C": [200, 300, 400], "forward": {"rev-vdW-DF2_zero_point_change_to_the_top_eV": 0.01, "rev-vdW-DF2_prefactor_over_the_top_at_300_°C_per_s": "2.6e+12", "log10_rate_constant_per_s": {"rev-vdW-DF2": [10.9, 11.2, 11.4], "r²SCAN+rVV10": [10.2, 10.6, 10.9], "optB88-vdW": [11.3, 11.5, 11.6], "RPBE": [10.9, 11.2, 11.4], "range": [1.1, 0.9, 0.7], "range_without_RPBE": [1.1, 0.9, 0.7]}}, "backward": {"rev-vdW-DF2_zero_point_change_to_the_top_eV": 0.01, "rev-vdW-DF2_prefactor_over_the_top_at_300_°C_per_s": "9.7e+11", "log10_rate_constant_per_s": {"rev-vdW-DF2": [3.3, 4.8, 5.8], "r²SCAN+rVV10": [2.9, 4.5, 5.6], "optB88-vdW": [2.6, 4.2, 5.4], "RPBE": [3.3, 4.8, 5.8], "range": [0.7, 0.6, 0.4], "range_without_RPBE": [0.7, 0.6, 0.4]}}, "from_the_gas": {"about": "Of an ideal gas that is trapped at every collision, and then either leaves or takes this step, on 15 sites a nm².", "collisions_per_site_and_s_at_10_Pa": [4900.0, 4500.0, 4100.0], "log10_chance_per_collision": {"rev-vdW-DF2": [0.0, 0.0, 0.0], "r²SCAN+rVV10": [0.0, 0.0, 0.0], "optB88-vdW": [0.0, 0.0, 0.0], "RPBE": [-1.6, -2.0, -2.3], "range": [1.6, 2.0, 2.3], "range_without_RPBE": [0.0, 0.0, 0.0]}}}, "in_rev-vdW-DF2": {"apart": {"SiHBr3*": "Br to 1 Ti (×2); Si to 1 Si and 2 Ti; H to 1 Ti", "Br*": "Br to 1 Ti", "SiHBr2*": "Br to 1 Ti (×2); Si to 1 Ti"}, "along_the_path": {"before": {"eV_against_the_top_on_the_structures_mesh": -0.11, "parting_Si2–Br4_Å": 2.47, "bonded": "Br to 1 Ti (×2); Si to 1 Si and 2 Ti; H to 1 Ti"}, "top": {"eV_against_the_top_on_the_structures_mesh": 0.0, "parting_Si2–Br4_Å": 2.96, "bonded": "Br to 1 Ti (×2); Si to 1 Si and 2 Ti; H to 1 Ti"}, "after": {"eV_against_the_top_on_the_structures_mesh": -0.27, "parting_Si2–Br4_Å": 3.62, "bonded": "Br to 1 Ti; Si to 2 Si and 2 Ti; H to 1 Ti; Br to 2 Ti"}}, "at_the_top": {"bonds_to_the_slab_Å": {"Br1–Ti(s)": [2.74], "Si2–Ti(s)": [2.55, 2.8], "Si2–Si(s)": [2.83], "H3–Ti(s)": [1.85], "Br4–Ti(s)": [2.53]}, "own_bonds_Å": {"Br1–Si2": 2.43, "Si2–H3": 1.6, "Si2–Br5": 2.26}, "bader_charge_e": -1.02, "bader_charges_e": {"Br1": -0.58, "Si2": 1.31, "H3": -0.62, "Br4": -0.51, "Br5": -0.61}, "work_function_eV": {"clean": 4.59, "with_it": 5.14}, "d_band_centre_of_the_bonded_atoms_when_clean_eV": 1.03, "largest_move_of_a_slab_atom_Å": 0.26, "wavenumbers_cm-1": "34i 39 43 56 73 91 107 128 135 199 257 411 531 1360 1514", "structure_Å": "Br1 0.00 0.00 2.27; Si2 2.04 -1.11 1.55; H3 2.60 0.29 1.00; Br4 1.57 -3.95 2.27; Br5 3.26 -0.99 3.45; Ti(s) -0.36 1.05 -0.23; Ti(s) 2.55 -0.21 -0.78; Ti(s) 1.90 -3.32 -0.16; Si(s) 4.18 -2.13 -0.01"}}, "doubts": ["Some of these results are doubtful; see the notes after them."], "notes_on_the_results": {"doubts": ["On PET-MAD the molecule broke as it landed in 31 of 112 tries, so it probably also has a faster way to split than this one."]}, "run_times": ["a search for a fragment's poses with the learned potential PET-MAD (69 atoms): 528 s on 16 vCPUs (AMD EPYC).", "a search for a step's saddles with the learned potential PET-MAD (69 atoms): 701 s on 16 vCPUs (Intel Xeon).", "rev-vdW-DF2 search for a saddle and its ends in our DFT code, with the learned potential PET-MAD choosing the steps, 2 runs (69 atoms): 485 to 630 s each on 16 vCPUs (Intel Xeon).", "rev-vdW-DF2 relaxation of a slab in our DFT code (64 atoms): 52 s on 16 vCPUs (Intel Xeon).", "rev-vdW-DF2 single point on a slab in our DFT code, with a search for lower electronic states, 3 runs (64 to 69 atoms): 60 to 540 s each on 16 vCPUs (AMD EPYC, Intel Xeon).", "r²SCAN+rVV10 single point on a slab in our DFT code, with a search for lower electronic states, 2 runs (64 to 69 atoms): 346 to 387 s each on 16 vCPUs (Intel Xeon).", "optB88-vdW single point on a slab in our DFT code, with a search for lower electronic states, 2 runs (64 to 69 atoms): 56 to 72 s each on 16 vCPUs (AMD EPYC, Intel Xeon).", "RPBE single point on a slab in our DFT code, with a search for lower electronic states, 2 runs (64 to 69 atoms): 32 to 55 s each on 16 vCPUs (Intel Xeon).", "searches for saddles and their ends with a learned potential, and not DFT (69 atoms): 20 s on one shared H100.", "rev-vdW-DF2 force constants of an adsorbate by finite differences in our DFT code (69 atoms): 265 s on 16 vCPUs (AMD EPYC)."]}